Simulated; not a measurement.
{"formula": "BaLaNiNbO6", "space_group": "P1", "property": "band gap", "method": {"name": "HSE06, without phonons or spin–orbit coupling", "program": "dft", "known_error": "In our tests on 44 magnetic insulators of 3d metals, HSE06 missed the measured gap, mostly an edge of absorption, by 0.7 eV on average, and was usually too wide."}, "notes": ["Whether the gap is direct is judged in the zone of the magnetic cell, which is twice as large as the crystal's primitive cell and folds its bands.", "Excitations within a partly filled d shell can absorb light far below this gap.", "The remaining notes are on the crystal's structure and ground state.", "r²SCAN+U can choose the wrong magnetic order, or give one to a crystal that really has none."], "structure": {"cell": {"a": 5.667, "b": 5.668, "c": 5.694, "alpha": 119.7, "beta": 119.65, "gamma": 90.23}, "sites": [["Ba", "1a", 0, 0, 0], ["La", "1a", 0.4906, 0.5101, 0.9978], ["Ni", "1a", 0.7501, 0.2487, 0.4991], ["Nb", "1a", 0.2512, 0.7495, 0.4993], ["O", "1a", 0.0402, 0.5143, 0.0107], ["O", "1a", 0.066, 0.0486, 0.5304], ["O", "1a", 0.4665, 0.4753, 0.5333], ["O", "1a", 0.4795, 0.9612, 0.9874], ["O", "1a", 0.5354, 0.9542, 0.503], ["O", "1a", 0.9249, 0.5177, 0.4293]], "relaxed_in": "r²SCAN+U (U = 2.4 eV on Ni)", "starting_structure": "a calculated one from the Alexandria database"}, "values": {"band_gap_eV": 4.68, "gap_type": "indirect", "least_direct_gap_eV": 4.78, "sizes_of_the_largest_moments_within_atomic_spheres_μB": {"Ni": 1.72}}, "ground_state": {"method": "r²SCAN+U", "program": "dft", "energy_above_hull_meV_per_atom": 30, "band_gap_eV": 3.65, "magnetic_order": "antiferromagnetic"}, "run_times": {"this_property": ["HSE06 single point with band energies (20 atoms, 24 k-points, bands at 8 k-points, spin-polarised): 2.0 min on 16 vCPUs (AMD EPYC)."]}}